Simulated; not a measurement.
{"formula": "CsTlPbS2", "space_group": "C2/m", "property": "band gap", "method": {"name": "HSE06, without phonons or spin–orbit coupling, but for the values that name the coupling", "program": "dft", "known_error": "In our tests on 56 compounds of Tl, Pb or Bi, HSE06 without spin–orbit coupling missed the measured gap by 0.5 eV on average, and was usually too wide."}, "notes": ["HSE06's band edges were sought on its k-mesh, at points where the ground state's bands lie at or near their edges, and where its own levels pointed to a narrower gap. So a place that symmetry doesn't fix is usually taken from those bands, and is only rough.", "The change that spin–orbit coupling makes to the gap is from HSE06 made self-consistent with it.", "In our tests on 16 gaps under 4 eV, HSE06 with the coupling was 0.2 eV narrower than measured on average, and it can be 1 eV narrower in an ionic crystal.", "Coordinates of k are in the reciprocal axes of the conventional cell."], "values": {"band_gap_eV": 1.76, "gap_type": "indirect", "valence_top_at": "near k = (0.71, 0.48, −0.38)", "conduction_bottom_at": "zone-boundary point k = (0, 0, 0.5)", "least_direct_gap_eV": 2.24, "least_direct_gap_at": "zone-boundary point k = (0, 0, 0.5)", "band_gap_with_spin_orbit_eV": 1.52, "least_direct_gap_with_spin_orbit_eV": 2.02}, "structure": {"cell": {"a": 17.081, "b": 5.138, "c": 9.149, "beta": 122.24}, "sites": [["Cs", "4i", 0.1276, 0, 0.4598], ["Tl", "4i", 0.2422, 0, 0.1817], ["Pb", "4i", 0.445, 0, 0.1353], ["S", "4i", 0.1235, 0, 0.8357], ["S", "4i", 0.3674, 0, 0.7983]], "relaxed_in": "r²SCAN+rVV10", "starting_structure": "a calculated one from the Alexandria database"}, "ground_state": {"method": "r²SCAN+rVV10", "program": "dft", "energy_above_hull_meV_per_atom": 65, "band_gap_eV": 1.33, "band_gap_with_spin_orbit_eV": 1.18, "magnetic_order": "none"}, "run_times": {"this_property": ["HSE06 single point with band energies, 2 runs (10 atoms): 7 s (16 k-points, bands at 4 k-points) and 33 s (54 k-points, bands at 5 k-points) on 16 vCPUs.", "HSE06+SOC single point with band energies (10 atoms, 16 k-points, bands at 4 k-points): 2.4 min on 16 vCPUs (Intel Xeon).", "Together these used 49 vCPU-minutes."]}}